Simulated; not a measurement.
{"formula": "In3Ga2Sn3", "space_group": "Immm", "property": "Mössbauer parameters", "of": {"nucleus": "119Sn"}, "method": {"name": "r²SCAN", "program": "dft", "known_error": "In our tests its isomer shifts missed 27 measured ones by 0.12 mm/s on average, and its splittings were typically a quarter off, and too large for tin(II)."}, "notes": ["The parameters are for atoms at rest. Velocities are for the γ ray of 23.87 keV. The splitting has the sign of eQVzz, for the excited level's tabulated quadrupole moment Q of −132 mb (Stone, IAEA, INDC(NDS)-0833, 2021). A site's number counts its element's sites in the structure's order.", "The isomer shift is against CaSnO₃ or SnO₂, from the density at the nucleus by a straight line that is fitted to the measured shifts of 27 sites. How well it ranks similar crystals hasn't been tested.", "Spin–orbit coupling is left out, which can move the gradients at and beside In and Sn. In our tests it moved some heavy elements' by next to nothing, and Bi's in Bi₂Se₃ by over half.", "The remaining notes are on the crystal's structure and ground state.", "r²SCAN puts grey tin, the reference for Sn, about 0.1 eV per atom too far below white tin, the metal (against the real difference in Mehl et al., arXiv:2010.07168). So a metal's formation energy can be about 0.1 eV too high for each Sn atom, as our fit to measured intermetallics also finds, with a wide scatter. That changes its energy above the hull only where elemental Sn is a competing phase."], "caution": "Some of these results are doubtful; see the notes after them.", "structure": {"cell": {"a": 4.786, "b": 4.936, "c": 16.69}, "sites": [["In", "2a", 0, 0, 0], ["In", "4j", 0.5, 0, 0.1337], ["Ga", "4i", 0, 0, 0.2478], ["Sn", "2c", 0.5, 0.5, 0], ["Sn", "4j", 0.5, 0, 0.3596]], "relaxed_in": "r²SCAN", "starting_structure": "a calculated one from the Alexandria database"}, "values": {"sites": {"Sn1": {"isomer_shift_mm_per_s": 2.89, "quadrupole_splitting_mm_per_s": -0.18, "Vzz_1e21_V_per_m2": 2.14, "asymmetry": 0.08, "Vzz_axis": "along a"}, "Sn2": {"isomer_shift_mm_per_s": 2.76, "quadrupole_splitting_mm_per_s": 0.12}}, "mean_isomer_shift_mm_per_s": 2.8}, "ground_state": {"method": "r²SCAN", "program": "dft", "energy_above_hull_meV_per_atom": 131, "magnetic_order": "none"}, "notes_on_the_results": {"notes": ["At Sn1, a coarser mesh of k-points changes the quadrupole splitting by 0.04 mm/s.", "At Sn2, a coarser mesh of k-points changes the quadrupole splitting by 0.04 mm/s.", "So its gradient, in 10²¹ V/m², isn't given as a value: Vzz = −1.39 along c and η = 0.18.", "By Löwdin's projections, Sn1's valence shell holds 1.62 s and 2.25 p electrons, of which the p orbital along the axis of Vzz holds 0.74 electrons, and the two across it 0.75 each on average; Sn2's valence shell holds 1.54 s and 2.26 p electrons, of which the p orbital along the axis of Vzz holds 0.77 electrons, and the two across it 0.75 each on average. These counts move charge from anions to cations, so they compare only between sites with like neighbours, and to about 0.03 electron. In our tests an imbalance of under 0.2 electron followed the gradient poorly. In a few test crystals an s electron was worth about +3.6 mm/s of shift, and a p electron −0.4."]}, "run_times": {"this_property": ["r²SCAN single point with electric field gradients, 2 runs (8 atoms): 13 s (1,125 k-points) and 20 s (2,304 k-points) on 16 vCPUs (AMD EPYC).", "r²SCAN single point (8 atoms, 480 k-points): 34 s on 4 vCPUs (AMD EPYC).", "Together these used 11 vCPU-minutes."]}}